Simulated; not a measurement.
{"formula": "Eu(CO3)F", "space_group": "C2", "property": "Bader charges", "method": {"name": "r²SCAN, with Bader's analysis of the density", "program": "our DFT code", "known_error": "In our tests on over 100 crystals, our DFT code's and VASP's mean charges of an element differed by 0.01 e in the median, and by about 0.3 e at most, in perchlorates, where our DFT code's match a calculation with all the electrons."}, "notes": ["A Bader charge is not an oxidation state: in a salt it's usually smaller, and in an alloy it also counts how the atoms share the space.", "Our own script averages the atoms' charges, and gives any maximum of the density on a bond between two like atoms of a non-metal or metalloid to those atoms.", "The remaining notes are on the crystal's structure and ground state.", "r²SCAN puts Eu's filled 4f levels too high, which narrows the gap of a compound of divalent Eu or closes it, and its volume can be 5% too small. It also binds trivalent Eu too weakly, by about 0.6 eV for each Eu atom beyond its usual error, in our test against measurement.", "Beside the open 4f shell of trivalent Ce, Eu or Yb, the gap in r²SCAN usually opens at the 4f levels, and was 4 to 8 times too narrow in our tests on five oxides.", "r²SCAN can choose the wrong magnetic order, or give one to a crystal that really has none."], "caution": "The crystal's structure or ground state is in some doubt; see the notes after the results.", "values": {"mean_charges_e": {"Eu": 2.23, "C": 2.4, "O": -1.28, "F": -0.79}, "mean_basin_volumes_Å3": {"Eu": 14.6, "C": 2.9, "O": 13.1, "F": 12.2}}, "structure": {"cell": {"a": 15.547, "b": 7.04, "c": 9.681, "beta": 128.35}, "sites": [["Eu", "4c", 0.0001, 0, 0.2515], ["Eu", "4c", 0.1635, 0.5082, 0.4276], ["Eu", "4c", 0.1639, 0.5082, 0.9293], ["C", "2a", 0, 0.2711, 0], ["C", "2b", 0, 0.2651, 0.5], ["C", "4c", 0.1999, 0.8725, 0.6997], ["C", "4c", 0.2007, 0.8713, 0.2007], ["O", "2a", 0, 0.0878, 0], ["O", "2b", 0, 0.0819, 0.5], ["O", "4c", 0.0027, 0.3502, 0.3868], ["O", "4c", 0.0026, 0.3573, 0.8869], ["O", "4c", 0.1488, 0.8189, 0.5414], ["O", "4c", 0.1498, 0.8182, 0.0423], ["O", "4c", 0.1655, 0.8391, 0.2879], ["O", "4c", 0.1649, 0.8411, 0.7875], ["O", "4c", 0.2079, 0.4621, 0.72], ["O", "4c", 0.2087, 0.4629, 0.2214], ["F", "4c", 0.0004, 0.6706, 0.7488], ["F", "4c", 0.167, 0.1719, 0.4159], ["F", "4c", 0.1668, 0.1721, 0.9182]], "relaxed_in": "r²SCAN", "starting_structure": "a guess, made by putting other elements into another crystal's structure, and relaxing or resizing it with learned potentials"}, "ground_state": {"method": "r²SCAN", "program": "our DFT code", "energy_above_hull_meV_per_atom": 0, "magnetic_order": "ferromagnetic", "kind_of_order_is_decided_in_this_method": false}, "notes_on_the_results": {"notes": ["The remaining notes are on the crystal's structure and ground state.", "The crystal's relaxation began in space group P-62m with 18 atoms in the primitive cell, and didn't keep that symmetry.", "Its Eu has a moment of about 6 μB, which marks it as trivalent, or nearly so. The real trivalent ion has no moment in its ground state, since its orbital moment, which is left out here, cancels its spin. r²SCAN also puts its one empty majority-spin 4f level at or just above the Fermi level, which closes any real gap or makes it far too narrow."]}, "run_times": {"this_property": ["Our DFT code, r²SCAN single point with Bader charges (72 atoms, 48 k-points, spin-polarised): 27 min on 16 vCPUs (Intel Xeon)."]}}